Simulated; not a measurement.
{"formula": "Hf2FeGa", "space_group": "P4/mmm", "property": "electric field gradients and quadrupole couplings", "method": {"name": "r²SCAN", "program": "dft", "known_error": "In our tests on 74 crystals, none a known magnet or with a U, 83 quadrupole couplings lay typically 10% from the measured ones, but small ones can be far off, and in four salts with nearly degenerate d orbitals Fe's Mössbauer splittings were mostly 1.6 to 3 times too large."}, "notes": ["The gradients are for atoms at rest. Vzz is the tensor's principal value of largest size. A coupling is the size of eQVzz/h, for the isotope's tabulated quadrupole moment Q (Stone, IAEA, INDC(NDS)-0833, 2021).", "Spin–orbit coupling is left out, which can move the gradients at and beside Hf. In our tests it moved some heavy elements' by next to nothing, and Bi's in Bi₂Se₃ by over half.", "The gradients are those of the magnetic state, whose order, uneven filling of the orbitals or slight distortion can give a site a gradient or an asymmetry that the structure's symmetry forbids. Where it makes a site's atoms differ, the largest is given. An NQR line leaves out the hyperfine field of that order, which would split it.", "The remaining notes are on the crystal's structure and ground state.", "r²SCAN puts the magnetic metals Cr, Fe and Co too low in energy beside many of their compounds, so one that has been made can seem unstable, most of all where that element is among its competing phases.", "r²SCAN can give a metal moments that are too large, or that the real one lacks, and can choose the wrong order."], "caution": "Some of these results are doubtful; see the notes after them.", "values": {"sites": {"Hf": {"Vzz_1e21_V_per_m2": 2.0, "asymmetry": 0.0, "isotope": "177Hf", "quadrupole_coupling_size_MHz": 163, "highest_NQR_line_MHz": 35.0}, "Fe": {"Vzz_1e21_V_per_m2": 1.42, "asymmetry": 0.0}, "Ga": {"Vzz_1e21_V_per_m2": -2.78, "asymmetry": 0.0, "Vzz_axis": "along c", "isotope": "69Ga", "quadrupole_coupling_size_MHz": 11.5, "highest_NQR_line_MHz": 5.76}}}, "structure": {"cell": {"a": 3.258, "c": 6.442}, "sites": [["Hf", "2g", 0, 0, 0.2339], ["Fe", "1c", 0.5, 0.5, 0], ["Ga", "1d", 0.5, 0.5, 0.5]], "relaxed_in": "r²SCAN", "starting_structure": "a calculated one from the Alexandria database"}, "ground_state": {"method": "r²SCAN", "program": "dft", "energy_above_hull_meV_per_atom": 101, "magnetic_order": "antiferromagnetic"}, "notes_on_the_results": {"notes": ["By Löwdin's projections, Ga's p orbital along the axis of Vzz holds 0.95 electrons, and the two across it 0.82 each on average. These counts move charge from anions to cations, so they compare only between sites with like neighbours, and to about 0.03 electron. In our tests an imbalance of under 0.2 electron followed the gradient poorly.", "At Hf and Fe, a coarser mesh of k-points may change the gradient by up to a quarter, or by 0.04 × 10²¹ V/m² where it is small."]}, "run_times": {"this_property": ["r²SCAN single point with electric field gradients, 2 runs (8 atoms, spin-polarised): 26 s (2,888 k-points) and 32 s (1,350 k-points) on 16 vCPUs.", "r²SCAN single point (8 atoms, 1,536 k-points, spin-polarised): 59 s on 16 vCPUs (Intel Xeon).", "Together these used 31 vCPU-minutes."]}}